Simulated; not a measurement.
{"formula": "YSc4Pd5", "space_group": "P4/mmm", "property": "phonon-limited electrical resistivity", "method": {"name": "Harmonic phonons and their coupling to the electrons by linear response in r²SCAN, without spin–orbit coupling, and then the Boltzmann equation, whose result our own script scales to the converged plasma energy", "program": "dft", "known_error": "In our tests it gave 0.35 to 1.6 times the measured resistivities of 37 compounds, and typically 0.85 times."}, "notes": ["Y and Sc are ordered here on sites with like surroundings, over which a real sample may mix them at random. The resistivity is the ordered model's. Scattering by disorder is left out, and can far outweigh the phonons', so the disordered alloy's may be many times higher.", "The mesh of phonons stands for a supercell 13 Å wide. The electrons' smearing of 0.4 eV, with which the phonons were calculated, can hide a weak charge-density wave. For the sums over the Fermi surface, the phonons and their coupling were interpolated onto a much denser mesh.", "The resistivity that is given without an axis is the inverse of the conductivity's mean over directions, the mean free path is a mean too, and the plasma energy a root mean square.", "In our tests on 20 superconductors, λ in r²SCAN was typically 1.5 times the value inferred from experiment."], "caution": "Some of these results are doubtful; see the notes after them.", "structure": {"cell": {"a": 3.339, "c": 16.624}, "sites": [["Y", "1a", 0, 0, 0], ["Sc", "2g", 0, 0, 0.2085], ["Sc", "2g", 0, 0, 0.4031], ["Pd", "1d", 0.5, 0.5, 0.5], ["Pd", "2h", 0.5, 0.5, 0.1177], ["Pd", "2h", 0.5, 0.5, 0.3085]], "relaxed_in": "r²SCAN", "starting_structure": "a calculated one from the Alexandria database"}, "values": {"resistivity_300K_microohm_cm": 14, "resistivity_by_axis_300K_microohm_cm": {"a": 11, "c": 34}, "resistivity_rise_300K_percent_per_K": 0.35, "resistivity_77K_microohm_cm": 2.7, "resistivity_of_8nm_wire_along_best_of_three_axes_300K_microohm_cm": 16, "current_weighted_mean_free_path_300K_nm": 8.0, "drude_lifetime_300K_fs": 12, "electronic_thermal_conductivity_by_wiedemann_franz_300K_W_per_m_K": 53, "plasma_energy_eV": 5.3, "plasma_energy_by_axis_eV": {"a": 6.2, "c": 3.1}, "root_mean_square_fermi_speed_1e6_m_per_s": 0.62, "states_of_both_spins_at_fermi_level_per_eV_per_atom": 0.53, "electron_phonon_coupling_lambda": 0.3, "transport_electron_phonon_coupling": 0.35, "phonon_energy_below_which_half_of_the_transport_coupling_lies_meV": 9.4, "phonon_energy_below_which_half_of_the_resistivity_at_77K_lies_meV": 8.9}, "ground_state": {"method": "r²SCAN", "program": "dft", "energy_above_hull_meV_per_atom": 9, "magnetic_order": "none"}, "notes_on_the_results": {"notes": ["In μΩ cm, the resistivity is 1207 times the transport coupling, λ_tr, over the square of the plasma energy in eV, times 0.98 for how fully 300 K excites the phonons, and times 0.97 for the rest: the current favours the states that scatter least, and the bands change within kT of the Fermi level. The rise with temperature and the value at 77 K are by Ziman's formula, which at 77 K lay 10 to 80% above the full Boltzmann equation in our tests.", "The wire is a square one along a, the best of three directions at right angles, whose walls scatter every electron diffusely. Wires in other directions may differ: in our two tests on cubic metals, they gave up to 7% more in NiAl, and about twice as much in ReO₃.", "The mean free path isn't scaled to the converged plasma energy, and its convergence with the mesh for the Fermi surface wasn't checked. With an eighth of the points on the mesh for the Fermi surface, the resistivity comes out 1% lower, and changes by up to 2% along single directions, and the wire's differs by 2%. The full mesh's density of states is within 3% of the converged one. The phonons' own mesh wasn't refined. At q = (0, 0, 0.5), q = (0.5, 0, 0.5) and q = (0.5, 0.5, 0.5) in the reciprocal axes of the cell that is given, where a distortion would double the primitive cell, the phonons are merely interpolated, so an instability there could be missed."]}, "run_times": {"this_property": ["r²SCAN single point, 2 runs (10 atoms): 4 s (50 k-points) and 11 s (484 k-points) on 4 vCPUs (AMD EPYC).", "r²SCAN relaxation (10 atoms, 256 k-points, 4 steps): 5 s on 16 vCPUs (AMD EPYC).", "r²SCAN DFPT electron–phonon coupling with its ground state, Boltzmann resistivity and Eliashberg equations (10 atoms, 128 k-points, 16-point q-mesh, 3,456-point fine k- and q-mesh): 12 min on 60 vCPUs (Intel Xeon).", "Together these used 12 vCPU-hours."]}}